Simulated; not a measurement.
{"formula": "NdTe2", "space_group": "P4/nmm", "property": "the band gap in LAK, TASK, mTASK or HLE17, semilocal stand-ins for a hybrid", "method": {"name": "a meta-GGA made for gaps, starting from the crystal as relaxed in r²SCAN+rVV10", "program": "VASP 6.6.1", "settings": {"functional": "TASK"}, "run_in": "TASK", "in_general": "Each meta-GGA is self-consistent on the ground state's structure and magnetic order, without spin–orbit coupling. In our tests against measured gaps, mean errors for s–p semiconductors and wide-gap insulators were: TASK +0.1 and −0.5 eV, mTASK +0.4 and +0.5, LAK −0.2 and −2.4, HLE17 −0.3 and −1.7, and r²SCAN −0.6 and −2.5. All were low for oxides with empty d shells, and TASK averaged −0.7 in oxides and fluorides. VASP gives the levels, and our own scripts find the band edges. Any check in GPAW calls Libxc through a wrapper of our own for LAK and HLE17, and makes some of its PAW files afresh.", "caveats": ["Our PAW files hold the 4f electrons of Nd in the core, as those of a trivalent ion, so its 4f moments and levels are left out unless a method treats that shell by name."]}, "values": {"band_gap_in_TASK_in_eV": 0, "excess_of_the_least_direct_gap_over_the_band_gap_in_TASK_in_eV": null}, "structure": {"origin_choice": 2, "cell": {"a": 4.498, "c": 9.087}, "sites": [["Nd", "2c", 0.25, 0.25, 0.2711], ["Te", "2a", 0.75, 0.25, 0], ["Te", "2c", 0.25, 0.25, 0.6305]], "relaxed_in": "r²SCAN+rVV10", "starting_structure": "a calculated one from the Materials Project"}, "notes_on_the_results": {"notes": ["Band gap in TASK, by VASP, on the structure that r²SCAN+rVV10 gave: none, so it is a metal.", "Band gap in r²SCAN+rVV10 itself, by our DFT code in the ground state: none, so it is a metal."]}, "run_times": {"this_calculation": ["VASP, TASK ground state and band-edge search (6 atoms, 128 k-points): 89 s on 16 vCPUs (Intel Xeon)."]}}